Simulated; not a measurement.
{"formula": "Fe2Te3Se", "space_group": "Pm", "property": "magnetic moments under pressure", "method": {"name": "r²SCAN, from cells of slightly less and more volume with the shape and atoms relaxed, at 0 K", "program": "dft", "known_error": "In our tests of r²SCAN on three strongly magnetic metals, the net moment's fall with pressure was within 12% of the measured one in two of them, but three times too small in YFe₂, and in 29 crystals whose d ln m/d ln V was 1 or more, another meta-GGA found no magnetic order in half, and typically differed by a factor of two in the rest."}, "notes": ["The values leave out spin–orbit coupling.", "The remaining notes are on the crystal's structure and ground state.", "Without a U, r²SCAN can turn an insulating sulfide or selenide with moments into a metal, as r²SCAN did GaV₄S₈ in our tests, though most such metals had no gap in HSE06 either.", "r²SCAN can give a metal moments that are too large, or that the real one lacks, and can choose the wrong order."], "structure": {"cell": {"a": 5.508, "b": 3.966, "c": 6.537, "beta": 90.92}, "sites": [["Fe", "1a", 0, 0, 0], ["Fe", "1b", 0.4805, 0.5, 0.4849], ["Te", "1a", 0.1861, 0, 0.6253], ["Te", "1a", 0.7837, 0, 0.3579], ["Te", "1b", 0.6787, 0.5, 0.8683], ["Se", "1b", 0.2894, 0.5, 0.1192]], "relaxed_in": "r²SCAN", "starting_structure": "a calculated one from the Open Quantum Materials Database"}, "values": {"log_moment_slope_with_log_volume": 0.59, "hydrostatic_bulk_modulus_GPa": 45.4}, "ground_state": {"method": "r²SCAN", "program": "dft", "energy_above_hull_meV_per_atom": 85, "magnetic_order": "ferrimagnetic"}, "notes_on_the_results": {"notes": ["With 2% less and more volume (steps of 0.02 in ln V), and the shape and atoms relaxed, in the same magnetic order, the pressure changes by +0.95 and −0.87 GPa, which is a bulk modulus of 45.4 GPa. Each 1% of volume changes a by 0.17%, b by 0.55% and c by 0.29%, and the angles too.", "The integral of the spin density's size, which is 1.17 μB per atom, changes by −1.21% when squeezed and by +1.13% when stretched, so d ln m/d ln V is 0.59. The net moment changes by −0.019 and −0.008 μB per formula unit.", "The remaining notes are on the crystal's structure and ground state.", "Its opposed Fe moments are equal, as in an antiferromagnet, and it counts as ferrimagnetic only because no symmetry relates their sites."]}, "run_times": {"this_property": ["r²SCAN relaxation in a fixed cell, 9 runs (6 atoms, 588 k-points, spin-polarised): from 29 s (2 steps) to 70 s (4 steps) on 16 vCPUs (AMD EPYC), summing to 7.9 min."]}}